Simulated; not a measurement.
{"material": "amorphous Ta₇₄Hf₂₆ oxide", "nominal_atomic_percent": {"Hf": 7.72, "O": 70.33, "Ta": 21.96}, "how_its_cells_were_made": "The learned potential PET-MAD-S 1.6 cooled 6 melts of about 100 atoms (starting temperature 4300 to 4400 K) at 94 to 97 K/ps, with its pressure corrected to DFT's, to 45% of their starting temperature, and then to 300 K in a few ps. VASP, in r²SCAN+rVV10 without spin, then relaxed each glass's atoms and volume at 0 K. Springs kept the hot anions from pairing. So fast a quench leaves more disorder than a real glass has, and the composition may really crystallise or unmix.", "cell": "Number 3 of 6. One cell's values scatter about the glass's.", "atoms_in_the_cell": {"Hf": 7, "O": 69, "Ta": 22}, "structure": {"method": "A learned potential's quench, last relaxed in r²SCAN+rVV10 by our DFT code.", "cubic_cell_side_angstrom": 11.026, "positions_angstrom": {"Hf": [[10.0, 10.61, 5.4], [9.37, 4.95, 4.51], [10.56, 5.6, 10.24], [0.72, 4.44, 2.04], [2.87, 9.77, 1.65], [0.3, 0.51, 8.7], [8.26, 3.7, 0.12]], "O": [[7.82, 5.7, 3.24], [7.46, 10.75, 2.7], [5.02, 3.9, 2.22], [1.16, 5.88, 0.48], [5.86, 4.68, 7.97], [2.85, 8.26, 5.52], [9.7, 4.21, 6.39], [0.52, 9.59, 9.58], [3.99, 1.12, 2.26], [3.5, 4.98, 9.21], [5.54, 4.18, 5.07], [6.02, 7.1, 9.41], [9.72, 1.39, 2.47], [10.33, 5.95, 2.78], [2.32, 8.02, 8.14], [0.45, 6.76, 4.94], [8.6, 5.8, 0.41], [4.32, 6.03, 0.3], [9.98, 7.47, 9.9], [5.22, 10.05, 4.89], [2.68, 1.14, 4.83], [1.66, 2.73, 1.47], [3.83, 3.15, 7.39], [2.72, 11.01, 10.97], [10.73, 10.25, 7.17], [10.3, 3.99, 0.64], [8.71, 9.05, 5.15], [9.33, 10.63, 9.08], [2.67, 8.4, 0.03], [8.37, 0.74, 5.06], [8.24, 2.13, 9.82], [6.39, 4.24, 10.7], [1.89, 2.55, 9.39], [0.01, 1.22, 4.93], [5.15, 1.51, 5.8], [2.9, 3.63, 4.43], [5.99, 1.67, 3.41], [4.95, 9.85, 1.41], [4.19, 2.49, 0.0], [6.37, 0.73, 0.28], [7.33, 2.66, 7.16], [0.69, 4.96, 8.82], [0.23, 9.49, 4.34], [1.28, 2.97, 6.75], [3.27, 9.97, 3.58], [8.44, 3.29, 4.1], [2.6, 5.32, 2.48], [8.16, 8.47, 7.82], [0.85, 10.44, 1.79], [1.52, 7.99, 2.28], [2.3, 5.54, 6.75], [7.08, 9.41, 10.33], [0.26, 3.81, 3.93], [5.81, 8.22, 6.89], [4.16, 6.39, 4.46], [10.92, 7.66, 7.32], [2.2, 11.02, 8.31], [10.18, 1.91, 7.87], [9.05, 4.5, 9.26], [8.31, 6.28, 5.7], [3.92, 7.83, 2.4], [4.45, 9.46, 9.14], [0.19, 1.17, 10.71], [6.67, 10.84, 8.33], [8.82, 10.59, 0.53], [6.25, 7.86, 4.33], [7.01, 7.97, 1.59], [9.58, 8.33, 2.39], [7.43, 2.63, 1.61]], "Ta": [[2.44, 1.86, 0.01], [4.19, 4.69, 3.75], [6.75, 9.84, 1.25], [10.42, 0.3, 1.15], [6.14, 8.88, 8.62], [2.88, 6.73, 1.13], [7.7, 0.29, 9.8], [2.25, 4.08, 8.11], [5.34, 5.38, 9.63], [5.45, 2.18, 1.48], [8.44, 6.82, 1.96], [7.44, 7.89, 5.79], [4.41, 0.61, 4.27], [5.53, 3.18, 6.63], [2.53, 9.45, 9.3], [9.96, 8.73, 8.52], [1.62, 7.21, 6.48], [0.1, 7.91, 3.42], [7.99, 1.57, 3.47], [8.98, 3.28, 7.78], [4.33, 8.36, 4.26], [1.33, 2.49, 5.0]]}}, "density": {"method": "The volume that VASP's r²SCAN+rVV10 gave after the learned potential's quench.", "known_error": "It was 4% from the measured density (root mean square) in 45 oxide glasses and dense films.", "g_per_cm3": 7.85}, "thermal_conductivity": {"method": "Calculated by the harmonic theory of Allen and Feldman, in r²SCAN+rVV10 without spin, by our plane-wave PAW DFT code. That relaxed the cell's atoms again at its volume, to 0.003 eV/Å, and found its force constants by perturbation theory, at 500 eV and Γ. They were interpolated to 4×4×4 wavevectors, with the long-ranged forces of the Born charges. A mode's diffusivity sums its couplings to the others by the heat flux, and we gave that sum's delta function a Gaussian's standard deviation of 1.1 meV, which is four spacings of the lower half of the modes. The modes have Bose–Einstein statistics, and the structure is frozen at every temperature. Anharmonicity, the long free paths of sound waves, any electrons' heat and a film's interfaces are left out.", "known_error": "It usually reads low, and it failed its check on films. For about 55 bulk oxide glasses at room temperature, it gave a median 0.8 of the measured value, and 0.65 to 1.1 for eight in ten. About a quarter of those were measured as diffusivities, which we multiplied by our own heat capacities. For 19 oxide and nitride films the median was 0.8 too, but that range was 0.5 to 1.6, and it predicted the changes between one laboratory's films no better than assuming none. In–Zn and In–Ga–Zn oxides read 0.45 to 0.75, and no oxide of Hf or Zr could be checked. Other temperatures are nearly unchecked, and the cold values can be much lower still, as Si₃N₄'s was at 100 K.", "at_300_k_w_per_m_k": 0.702, "along_x_y_and_z_at_300_k_w_per_m_k": [0.733, 0.747, 0.625], "by_temperature_w_per_m_k": {"100 K": 0.377, "150 K": 0.5, "200 K": 0.588, "250 K": 0.653, "300 K": 0.702, "400 K": 0.766, "500 K": 0.804, "600 K": 0.828}}, "dielectric_response": {"method": "Perturbation theory in r²SCAN+rVV10 by our DFT code, on a shifted 2×2×2 mesh, with the ions' part from the harmonic modes at Γ. One soft mode can dominate that part in a cell.", "known_error": "These weren't themselves checked against measurements. In 356 oxide cells both constants were a median 2% above those of a method in VASP, whose static constant erred by about 25% against measured oxides. That one was 1.6 to 1.8 times too high for five of nine films with much La or Zr, and only 0.4 to 0.6 of the four highest measured constants, those of Nb₂O₅, SrTa₂O₆, LaLuO₃ and a bismuth borate.", "electronic_dielectric_constant": 4.27, "static_dielectric_constant": 18.0, "mean_born_charges_e": {"Hf": 5.47, "O": -2.49, "Ta": 6.08}}, "run_times": ["r²SCAN+rVV10 relaxation, perturbation theory with a field and Allen–Feldman sums in our DFT code (98 atoms): 647 s on 16 vCPUs (AMD EPYC)."]}